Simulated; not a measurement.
{"formula": "BaZr(BO3)2", "space_group": "R-3", "property": "point defect", "of": {"defect": "K on Ba's site"}, "method": {"name": "r²SCAN supercell at one k-point, searched from several starting structures in PBEsol, corrected for its size, and set against HSE06's band edges", "program": "VASP 6.6.1, with our DFT code for the band edges and the permittivity, and pydefect 0.10.1 for the correction", "known_error": "Twenty-four acceptors' levels were 0.26 eV from measured ones on average, and mostly too deep, and localised holes were up to 0.8 eV too deep; formation energies were 0.5 eV off for Schottky and Frenkel pairs, nearly all in halides, and a like calculation of neutral oxygen vacancies was 0.8 eV off."}, "notes": ["Charges from +1 to −1 were calculated, in a supercell of 60 atoms whose images lie 9.7 Å apart. There, at one mean-value k-point, away from Γ, VASP relaxed eight defect structures with PBEsol, and then, with r²SCAN, the best at each charge that the defect held. A relaxation stops, often at its first step in the second functional, once it is predicted to gain under 4 meV more in the first or 8 meV in the second, and that gain is counted. One that runs out of steps may have up to 50 meV left. The size correction (after Kumagai and Oba) uses a static permittivity of 13.1 to 14.2 by axis.", "The remaining notes are on the crystal's structure and ground state.", "The gap in r²SCAN is typically 20 to 30% too narrow, by our tests."], "caution": "Some of these results are doubtful; see the notes after them.", "values": {"host_band_gap_eV": 6.05, "stable_charges": [0, -1], "further_charges_may_be_stable": true, "transition_levels": [{"charges": "0/-1", "above_valence_band_eV": 1.18, "below_conduction_band_eV": 4.88, "kind": "hole localised at the defect"}], "formation_energy_with_fermi_level_at_valence_band_top_eV": {"0": 1.47, "-1": 2.65}, "formation_energy_with_fermi_level_in_mid_gap_eV": -0.38, "growth_for_these_energies": {"favours_the_defect": "most", "chemical_potentials_from_elements_at_0_K_eV": {"K": -2.85, "Ba": -6.15}, "in_equilibrium_with": ["O₂ gas at 1000 K and 1 bar", "solid ZrO₂ from the Materials Project", "solid K₂B₄O₇ from the Materials Project"]}, "unpaired_electrons": {"0": 1, "-1": 0}, "capture_of_a_carrier": {"charge_before": 0, "captures": "electron", "zero_phonon_line_eV": 4.88, "relaxation_energy_eV": 1.33, "mean_phonon_energy_meV": 79, "huang_rhys_factor": 16.8, "classical_barrier_to_nonradiative_capture_eV": 2.36, "emission_peak_if_radiative_eV": 3.54, "emission_width_at_300_K_eV": 0.8}}, "structure": {"cell": {"a": 5.182, "c": 16.957}, "sites": [["Ba", "3a", 0, 0, 0], ["Zr", "3b", 0, 0, 0.5], ["B", "6c", 0, 0, 0.2384], ["O", "18f", 0.0345, 0.4619, 0.9066]], "relaxed_in": "r²SCAN", "starting_structure": "a calculated one from the Alexandria database"}, "ground_state": {"method": "r²SCAN", "program": "our DFT code", "energy_above_hull_meV_per_atom": 0, "magnetic_order": "none"}, "notes_on_the_results": {"notes": ["Aligned by the mean electrostatic potential, HSE06's valence-band top lies 0.81 eV below r²SCAN's, and its conduction-band bottom 0.36 eV above r²SCAN's, whose gap is 4.88 eV with the supercell's settings. Unless it is said below, a deep level stays put while those edges move, so its depth changes by that edge's shift.", "At the level (0/−1) the hole is localised on a pair of O that were 2.37 Å apart. Its energy is taken from the orbital that it empties, in the distorted cell with that orbital filled, since r²SCAN would spread it out, and moves with the valence-band top from r²SCAN to HSE06. It isn't known whether the defect can turn positive, since no starting structure put a second hole into the first one's distortion.", "At a charge of −1, it has 12 O at 2.84 to 3.35 Å and 6 B at 3.42 Å, where Ba had 12 O at 2.80 to 3.29 Å and 6 B at 3.40 Å. At a charge of 0 the defect has the localised hole. It is shared by two O, which close from 2.37 to 2.23 Å and hold 50% and 33% of its orbital.", "At a charge of 0 the defect can capture an electron from the conduction-band bottom, which frees 4.88 eV. The atoms then move, by 3.8 amu^½ Å in mass-weighted distance, and give 1.33 eV to phonons, so the emission peaks at 3.54 eV. Of that relaxation, 0.46 eV is the correction for the cell's size, mostly for the ions' polarisation beyond it. The motion and its forces are only those within the cell. By the forces that set off that motion, the phonons' mean energy is 79 meV, and so the Huang–Rhys factor is 17. That makes the band 0.77 eV wide at half its height in the cold, and 0.80 eV at 300 K. The two states' parabolas cross 2.4 eV up, which is the classical barrier to capture without light. Any error in HSE06's gap passes into these energies. Stiff modes rule the phonons' mean energy, so the Huang–Rhys factor is a lower bound. The electron is taken from its band's edge, though by this method it first traps itself in this crystal, by 0.72 eV, which would lower the zero-phonon line by as much. In our tests in GaN, this method's emission peaks were 0.15 to 0.9 eV too low.", "By this method a hole also traps itself in the perfect crystal, by 0.74 eV, so no more than the rest of its depth binds it to the defect.", "O₂ is taken as no richer than at 1000 K and 1 bar, and all else is at 0 K. With the Fermi level less than 3.40 eV below the conduction-band bottom its energy is below zero, so it would form until it had pushed the Fermi level back.", "Only the nearest neighbours are listed, so longer bonds may be left out. HSE06 often makes so wide a gap too narrow, by a few tenths of an eV or, in the widest, by over 2 eV, so levels may lie further from one edge or both than is given, and one just inside the true gap may be missed. The edges' error also passes into the formation energies of charged states, and of those with a shallow or localised carrier.", "Another form of this crystal is 1 meV per atom lower, so this one may be unstable to a distortion that this supercell can't hold."]}, "run_times": {"this_property": ["Our DFT code, r²SCAN single point (10 atoms, 81 k-points): 5 s on 4 vCPUs (Intel Xeon).", "Our DFT code, HSE06 single point with band energies (10 atoms, 50 k-points, bands at 1 k-point): 13 s on 16 vCPUs (Intel Xeon).", "Our DFT code, r²SCAN single point with band energies (10 atoms, 196 k-points, bands at 4 k-points): 8 s on 4 vCPUs (Intel Xeon).", "Our DFT code, r²SCAN DFPT Γ-point phonons, permittivity and Born charges with their ground state (10 atoms, 81 k-points, further k-points of its own for the field's response): 11 s on 16 vCPUs (AMD EPYC).", "pydefect, finite-size charge corrections, 16 runs: 2 to 3 s each on 4 vCPUs (AMD EPYC), summing to 40 s.", "Its runs, timed or not, include those on the perfect crystal, and any on an element, but not those behind its hull of competing phases."]}}